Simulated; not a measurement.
{"formula": "Sr2FeAsO6", "space_group": "Fm-3m", "property": "phonon spectrum", "method": {"name": "harmonic phonons by finite displacements in r²SCAN+U", "program": "The DFT code for the forces and phonopy 4.13 for the interpolation, with our own scripts for the force constants and sums", "known_error": "In our tests of r²SCAN on magnetic insulators, mostly with a U, the highest optical frequency at Γ, without any longitudinal shift, was typically 1% from the measured one and at worst 35% (17 crystals), and the entropy, which lacks the spins' part, up to 22% too low (4)."}, "notes": ["The force constants are from frozen waves at 4 distinct wavevectors, on a superlattice that is at least 10 Å across.", "Its magnetic state has less symmetry than its space group, as has any distortion that comes with it, which can split modes, and where it makes two kinds of one named point, the softer is listed.", "The LO–TO splitting is from Born charges and ε∞ found by perturbation theory with PBEsol+U, on the crystal as relaxed in PBEsol+U, with a U of 3.5 eV on Fe, so the longitudinal modes and the highest frequency are less sure than the rest.", "The sums over the modes are given whether or not the crystal survives to each temperature, and leave out anharmonicity, thermal expansion and the spins' part.", "An instability between the calculated wavevectors could be missed, as could a weak one to a uniform strain.", "The Debye temperature is that of a Debye spectrum with the same mean frequency, and can lie far from the usual one, which rests on the sound waves.", "The dispersion's lines are in the reciprocal axes of the conventional cell, and run from Γ up to the wave that doubles the primitive cell. A point with * is interpolated, which is least sure for the lowest branches, and can make a real mode imaginary. At ζ = 0 the longitudinal modes have their shift for that direction. The moments make some equivalent directions unlike. Each line is only one of those, and its indices don't say which.", "The remaining notes are on the crystal's structure and ground state.", "In our tests on oxides, the gap in r²SCAN with a U missed measured ones by 0.5 eV on average, and was about as often too wide as too narrow.", "r²SCAN+U can choose the wrong magnetic order, or give one to a crystal that really has none."], "values": {"has_imaginary_modes": false, "highest_frequency_cm-1": 771, "optical_frequencies_at_gamma_cm-1": [52, 52, 52, 152, 152, 152, 166, 166, 166, 233, 233, 239, 295, 297, 297, 387, 387, 388, 443, 445, 445, 448, 449, 603, 603, 606, 771], "frequencies_at_zone_boundary_cm-1": {"X": [101, 120, 122, 122, 127, 127, 164, 164, 183, 194, 245, 245, 255, 266, 266, 309, 309, 325, 392, 392, 430, 430, 455, 482, 502, 589, 596, 596, 697, 746], "L": [117, 117, 118, 118, 126, 136, 173, 180, 181, 181, 182, 250, 253, 256, 260, 282, 336, 337, 381, 383, 414, 416, 474, 498, 512, 515, 568, 571, 753, 756]}, "dispersion_cm-1": {"(ζ, 0, 0)": {"ζ = 0": [0, 0, 0, 52, 53, 53, 152, 152, 153, 166, 166, 178, 233, 239, 295, 297, 297, 344, 387, 388, 443, 445, 445, 448, 449, 481, 603, 606, 711, 771], "ζ = 1/2*": [81, 85, 86, 133, 137, 141, 141, 164, 165, 172, 172, 213, 245, 250, 277, 305, 307, 313, 385, 386, 443, 445, 453, 462, 483, 515, 600, 603, 710, 766], "ζ = 1": [101, 120, 122, 122, 128, 128, 165, 165, 182, 192, 248, 249, 254, 262, 266, 307, 308, 327, 392, 394, 429, 431, 459, 478, 504, 586, 596, 599, 701, 744]}, "(ζ, ζ, 0)": {"ζ = 0": [0, 0, 0, 52, 53, 53, 152, 152, 153, 166, 166, 178, 233, 239, 295, 297, 297, 344, 387, 388, 443, 445, 445, 448, 449, 481, 603, 606, 711, 771], "ζ = 1/2*": [91, 107, 124, 137, 140, 149, 170, 171, 172, 185, 186, 215, 243, 259, 279, 293, 316, 349, 361, 384, 418, 426, 482, 487, 506, 511, 573, 599, 734, 760], "ζ = 1": [101, 120, 122, 122, 127, 127, 164, 164, 183, 194, 245, 245, 255, 266, 266, 309, 309, 325, 392, 392, 430, 430, 455, 482, 502, 589, 596, 596, 697, 746]}, "(ζ, ζ, ζ)": {"ζ = 0": [0, 0, 0, 52, 53, 53, 152, 152, 153, 166, 166, 178, 233, 237, 295, 297, 297, 345, 387, 387, 443, 445, 445, 448, 449, 480, 603, 605, 712, 771], "ζ = 1/4*": [70, 73, 120, 127, 127, 129, 138, 146, 147, 175, 176, 181, 242, 246, 282, 318, 319, 326, 375, 376, 437, 439, 461, 471, 475, 489, 592, 594, 727, 769], "ζ = 1/2": [117, 117, 118, 118, 126, 136, 173, 180, 181, 181, 182, 250, 253, 256, 260, 282, 336, 337, 381, 383, 414, 416, 474, 498, 512, 515, 568, 571, 753, 756]}}, "density_of_states": {"bin_width_cm-1": 40, "percent_of_modes": [0, 1, 7, 15, 11, 5, 10, 6, 5, 7, 6, 4, 8, 2, 7, 0, 0, 1, 5, 1]}, "mean_frequency_cm-1": 328, "mean_frequency_by_element_cm-1": {"Sr": 141, "Fe": 247, "As": 306, "O": 407}, "debye_temperature_of_the_mean_frequency_K": 628, "widest_gap_cm-1": 91, "branch_groups": [{"branches": 18, "range_cm-1": [0, 351], "kinetic_energy_percent": {"O": 43, "Sr": 33, "Fe": 15}}, {"branches": 10, "range_cm-1": [360, 606], "kinetic_energy_percent": {"O": 84, "As": 13}}, {"branches": 2, "range_cm-1": [697, 771], "kinetic_energy_percent": {"O": 96}}], "zero_point_energy_meV_per_atom": 60.9, "vibrational_free_energy_meV_per_atom": {"50 K": 61, "100 K": 59, "200 K": 50, "298 K": 32, "600 K": -58, "1000 K": -235}, "vibrational_entropy_J_per_K_mol_atoms": {"50 K": 1.0, "100 K": 4.8, "200 K": 13.4, "298 K": 20.7, "600 K": 36.0, "1000 K": 48.2}, "isochoric_heat_capacity_J_per_K_mol_atoms": {"50 K": 2.9, "100 K": 8.7, "200 K": 16.2, "298 K": 19.8, "600 K": 23.4, "1000 K": 24.4}, "isochoric_specific_heat_at_298_K_J_per_g_K": 0.493, "mean_on_site_force_constant_N_per_m": {"Sr": 117, "Fe": 229, "As": 492, "O": 186}, "rms_displacement_along_one_axis_at_298_K_Å": {"Sr": 0.073, "Fe": 0.06, "As": 0.049, "O": 0.085}, "rms_displacement_along_one_axis_at_0_K_Å": {"Sr": 0.038, "Fe": 0.038, "As": 0.03, "O": 0.058}}, "structure": {"cell": {"a": 7.697}, "sites": [["Sr", "8c", 0.25, 0.25, 0.25], ["Fe", "4a", 0, 0, 0], ["As", "4b", 0.5, 0.5, 0.5], ["O", "24e", 0.2608, 0, 0]], "relaxed_in": "r²SCAN+U (U = 2.5 eV on Fe)", "starting_structure": "a calculated one from the Alexandria database"}, "ground_state": {"method": "r²SCAN+U", "program": "dft", "energy_above_hull_meV_per_atom": 72, "magnetic_order": "antiferromagnetic"}, "notes_on_the_results": {"notes": ["The optical frequencies at Γ are without the shift of the longitudinal modes, which takes none above the highest.", "The zone's boundary is listed only where a wave doubles the cell. The softest mode there has 100% of its kinetic energy on O, and moves the atoms mostly across the wavevector. O moves furthest.", "The forces are those of its calculated antiferromagnetic order at 0 K.", "The remaining notes are on the crystal's structure and ground state.", "The crystal's relaxation began in space group I4/m with 10 atoms in the primitive cell, and ended within 0.03 Å of the higher symmetry of space group Fm-3m."]}, "run_times": {"this_property": ["r²SCAN+U single point (20 atoms, 108 k-points, spin-polarised): 26 s on 4 vCPUs (AMD EPYC).", "r²SCAN+U single point, 29 runs (spin-polarised): from 9 s (20 atoms, 108 k-points) to 50 s (40 atoms, 54 k-points) on 16 vCPUs, summing to 13 min.", "PBEsol+U single point (20 atoms, 36 k-points, spin-polarised): 9 s on 4 vCPUs (AMD EPYC).", "PBEsol+U relaxation (20 atoms, 36 k-points, spin-polarised, 5 steps): 14 s on 4 vCPUs (AMD EPYC).", "PBEsol+U relaxation (20 atoms, 200 k-points, spin-polarised, 2 steps): 10 s on 16 vCPUs (AMD EPYC).", "PBEsol+U single point with band energies, 2 runs (20 atoms, 200 k-points, spin-polarised): 10 s (bands at 9 k-points) and 15 s (bands at 46 k-points) on 16 vCPUs (AMD EPYC).", "PBEsol+U DFPT permittivity and Born charges with their ground state (20 atoms, 64 k-points, further k-points of its own for the field's response, spin-polarised): 29 s on 16 vCPUs (AMD EPYC).", "phonopy, phonon spectrum and thermal properties from given force constants (10 atoms): 4 s on 4 vCPUs (Intel Xeon).", "phonopy, phonon density of states from given force constants (10 atoms): 2 s on 4 vCPUs (Intel Xeon).", "phonopy, phonon dispersion from given force constants (10 atoms): 1 s on 4 vCPUs (Intel Xeon).", "Together these used 3.8 vCPU-hours."]}}